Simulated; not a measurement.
{"formula": "BaTaF7", "space_group": "Pa-3", "property": "point defect", "of": {"defect": "W on Ta's site"}, "method": {"name": "HSE06 supercell at one k-point, with the atoms held where r²SCAN left them after a search in PBEsol, and corrected for its size", "program": "VASP 6.6.1, with our DFT code for the band gap and the permittivities, and pydefect 0.10.1 for the correction"}, "notes": ["Charges from +1 to −1 were calculated, in a supercell of 72 atoms whose images lie 9.9 Å apart. There, at one mean-value k-point, away from Γ, VASP relaxed twelve defect structures with PBEsol, and then, with r²SCAN, the best at each charge that the defect held. A relaxation stops, often at its first step in the second functional, once it is predicted to gain under 4 meV more in the first or 8 meV in the second, and that gain is counted. One that runs out of steps may have up to 50 meV left. The size correction (after Kumagai and Oba) uses a static permittivity of 10.0.", "Where W has a partly filled d or f shell, its levels are less sure, since its structures and spins come from semilocal functionals, and a hybrid too can misplace such a shell.", "Each charge's spin was chosen at a k-point that splits degenerate levels, and in PBEsol unless another came close there, so a higher one may be the true one. Only the nearest neighbours are listed, so longer bonds may be left out.", "Spin–orbit coupling is left out, though it is strong in the 5d shell of W, so any level or spin that involves that shell is less sure.", "The remaining notes are on the crystal's structure and ground state.", "The gap of a halide in r²SCAN is typically 25 to 35% too narrow, by our tests."], "caution": "Some of these results are doubtful; see the notes after them.", "values": {"host_band_gap_eV": 8.06, "stable_charges": [1, 0, -1], "transition_levels": [{"charges": "+1/0", "above_valence_band_eV": 4.69, "below_conduction_band_eV": 3.37}, {"charges": "0/-1", "above_valence_band_eV": 6.09, "below_conduction_band_eV": 1.97}]}, "structure": {"cell": {"a": 9.908}, "sites": [["Ba", "4a", 0, 0, 0], ["Ba", "4b", 0.5, 0.5, 0.5], ["Ta", "8c", 0.2234, 0.2234, 0.2234], ["F", "8c", 0.3358, 0.3358, 0.3358], ["F", "24d", 0.0529, 0.1178, 0.2561], ["F", "24d", 0.1008, 0.1348, 0.7747]], "relaxed_in": "r²SCAN", "starting_structure": "a calculated one from the Materials Project"}, "ground_state": {"method": "r²SCAN", "program": "our DFT code", "energy_above_hull_meV_per_atom": 0, "magnetic_order": "none"}, "notes_on_the_results": {"notes": ["VASP then ran HSE06 on three of the defect's structures and on the perfect cell, with the atoms held. Those are the states that were stable in r²SCAN or might become so, with any other spin that lay lowest in PBEsol but that neither of the two could hold, and the hybrid hasn't tested any other charge. The valence-band top is the perfect cell's highest level, moved by r²SCAN's step from its k-point to the true top, and the gap of 8.1 eV is HSE06's by our DFT code. These values leave out spin–orbit coupling, which narrows the ground state's gap by 0.06 eV.", "As the Fermi level rises through the gap, the defect's charge goes from +1 to 0, then −1. (+1/0) lies 4.69 eV above the valence-band top and 3.37 eV below the conduction-band bottom. (0/−1) lies 6.09 eV above the valence-band top and 1.97 eV below the conduction-band bottom.", "Counting from the valence-band top, the study from r²SCAN's energies, in the same gap, has (+1/0) at 4.90 eV; (0/−1) at 6.18 eV.", "At a charge of +1, it has 7 F at 1.87 to 1.94 Å, where Ta had 7 F at 1.93 to 2.01 Å. At a charge of 0, with one unpaired electron and 91% of the atoms' spin on one W, it has 7 F at 1.92 to 1.99 Å, where Ta had 7 F at 1.93 to 2.01 Å. At a charge of −1, with two unpaired electrons and 93% of the atoms' spin on one W, it has 7 F at 1.99 to 2.04 Å, where Ta had 7 F at 1.93 to 2.01 Å.", "HSE06 often makes so wide a gap too narrow, by a few tenths of an eV or, in the widest, by over 2 eV, so levels may lie further from one edge or both than is given, and one just inside the true gap may be missed.", "The remaining notes are on the crystal's structure and ground state.", "Learned potentials relaxed some other structures of this formula and put them higher, and DFT didn't calculate them, so one may still be lower."], "on_the_method": {"known_error": "Twenty donors' levels were 0.13 eV from measured ones on average, but the eight deeper than 0.1 eV were 0.3 off and the worst 1.2."}}, "run_times": {"this_property": ["Our DFT code, r²SCAN single point (72 atoms, 3×3×3 k-mesh): 11 s on 16 vCPUs (AMD EPYC).", "Our DFT code, HSE06 single point with band energies (72 atoms, 2×2×2 k-mesh, bands at 2 k-points): 5.7 min on 32 vCPUs (AMD EPYC).", "Our DFT code, r²SCAN single point with band energies (72 atoms, 3×3×3 k-mesh, bands at 4 k-points): 15 s on 16 vCPUs (AMD EPYC).", "Our DFT code, r²SCAN DFPT Γ-point phonons, permittivity and Born charges with their ground state (72 atoms, 3×3×3 k-mesh, further k-points of its own for the field's response): 5.8 min on 16 vCPUs (AMD EPYC).", "pydefect, finite-size charge corrections, 13 runs: 2 to 3 s each on 4 vCPUs (Intel Xeon), summing to 28 s.", "Its runs, timed or not, include those on the perfect crystal, and the semilocal search for the defect's structures."]}}